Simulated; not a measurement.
{"title": "Selective deposition: MoO₂Cl₂ [dichlorodioxomolybdenum] on a layer of the inhibitor SiMe₃(NEt₂) [(diethylamino)trimethylsilane] on bare Mo(110)", "layer": {"each_molecule_binds_by": "SiMe₃(NEt₂) → C₄H₁₀N* + SiC₃H₉*", "molecules_in_the_full_cell": 2, "molecules_per_nm2": 1.3, "note": "The layer is taken as given here, whether or not it would form and last at a process's temperature."}, "notation": "A star marks what is bound to the surface, and an inhibitor's group is written as its formula in square brackets.", "series": [{"series": "Selective deposition: MoO₂Cl₂ [dichlorodioxomolybdenum] on a layer of SiMe₃(NEt₂) [(diethylamino)trimethylsilane] on each surface", "what_changes": "the surface"}, {"series": "Selective deposition: each precursor on a layer of SiMe₃(NEt₂) [(diethylamino)trimethylsilane] on bare Mo(110)", "what_changes": "the precursor"}, {"series": "Selective deposition: MoO₂Cl₂ [dichlorodioxomolybdenum] on a layer of each inhibitor on bare Mo(110)", "what_changes": "the inhibitor"}], "method": {"slab": "The slab was cut from the bulk crystal, with 4 atomic layers. The lowest 2 are held at the bulk's places. Its pattern was then repeated in a wider cell. Learned potentials proposed the layer's packing. For this record DFT relaxed all but the 44 held atoms of the slab's 144 (Mo₈₈Si₂C₁₄H₃₈N₂), in a periodic cell of 12.96 by 13.34 Å at 117° (1.54 nm²) that is 27.5 Å high. Those atoms and that height are the full layer's.", "dft": "Plane-wave PAW DFT, with a cutoff of 540 eV (around which the plane waves fade out), a 2×2 mesh of k-points shifted from Γ by 0.5 and 0.5 of a step, Gaussian smearing of 0.2 eV and a dipole correction. Each gas is one molecule in a box, at the same cutoff. Structures were converged on r²SCAN+rVV10's own forces, to 0.05 eV/Å, or at worst 0.1, unless a doubt says otherwise, by our optimiser, in which a learned potential only chooses the next point. Each energy is then a single point with a search for lower electronic states, magnetic ones included. The values in optB88-vdW and rev-vdW-DF2 are such single points on r²SCAN+rVV10's structures, and not those methods' own minima or saddles.", "search": "The structures were proposed by the potential PET-MAD (PET-MAD-S 1.6, learned from r²SCAN without spin), with D3(BJ) added. For binding, the whole precursor was dropped on the layer from up to 32 starts, and the lowest were briefly annealed with the layer. A reaction's own start counts as bound too, unless the potential's way in to it has a hump that would hinder it. A lower start behind such a hump is noted, or listed as a reaction if it binds by over 1.8 eV. Each search's energies count from the lowest, in DFT, of a few forms of the layer alone, among them any lower one that it had itself made. These reactions were searched, unless a note says otherwise: the sort that is fastest on the clean face and up to two others, at the roomiest places that the layer leaves, and the likeliest of a few sorts of attack on the inhibitor. For each, the precursor was lowered into the layer from up to 32 starts, held with its bonds half made, and annealed. The lowest structures were climbed to saddles, or scanned along those bonds. Where the top was low, the precursor was also drawn back out by stages, to look for a higher point on its way in. DFT then converged the best path's top and its products, but didn't follow the path between them. A saddle has a negative curvature in DFT along the reacting bonds, and may have soft unstable motions besides. Where none was reached, the top is a structure that springs held, without the springs' energy, which can lie above or below the true saddle. Where the way in has a top too, the values are for the one whose free energy at 500 K is estimated to be higher, and each rate takes whichever is higher by its own method and temperature. A second learned potential also annealed some of the best structures, and its structure is used where DFT found that clearly lower. A lower pose or path, or another reaction altogether, may exist.", "states": "All of these are r²SCAN+rVV10's, unless a key names another method. An atom's number is its place in the cell, and a bonded neighbour is any atom within about 1.3 times the sum of the covalent radii, which at a saddle can be a mere contact. Energies count from the surface before the step, with any arriving gas far away. The dipole is the whole cell's, and is positive where its positive end is on top. The room above a site is the mean distance to the inhibitors' nearest heavy atom from points 1.5, 3 and 4.5 Å above it, each counted up to 6 Å. Positions are those of the precursor and the atoms that hold it, with the vacuum along +z.", "rates": "Rates are by transition-state theory, from each named method's energies on r²SCAN+rVV10's structures, with a value for each temperature. The spread is the range of the methods' logarithms. rev-vdW-DF2 and optB88-vdW are close kin, so their agreement shows little. Gases are ideal, with their translation, rigid rotation, symmetry number and spin. Vibrations from the clean face are r²SCAN+rVV10's harmonic ones for the same sort of state without the inhibitor, so they leave out any entropy that crowding takes. Estimated vibrations come from a rule of ours, which turns a gas's rigid motions into soft vibrations and is fitted to calculated ones, so their prefactors are only typical ones. On 919 calculated states, most of them outside that fit, it misses the free energy's thermal part by 12% on average (about 13-fold in a rate at 280 °C), and by far more with bulky ligands, so it's shifted to match a like calculated state where there is one. Every site is taken to cover 0.2 nm², to match the calculated one, to ignore its neighbours and to trap each molecule that strikes it while it's empty. Desorption follows from that by detailed balance. “At once” marks a constant over kT/h, about 10¹³ s⁻¹, where this theory fails and no spread is given. A reaction's rate is how fast an unreacted site is converted for good, if that were its only reaction. A product can fall back until its by-product leaves, or until a further step uses it up, which is assumed to take a second. Only the time that a site spends unreacted is counted, so a rate can exceed that step's. A reaction with no barrier, whose product lies below the bound molecule, is taken straight from the gas, with no wait as that molecule, so its rate is an upper limit. The rate includes the wait for a molecule, so it can't exceed the collisions, and methods that all reach that limit may still differ on the barrier. Tunnelling, other conformers and a weakly bound molecule's free gliding are left out, so the spread isn't the whole error. These are single steps on an ideal face, and not rates of growth. An unbonded top on the way in has a loose molecule's estimate, plus 0.14 eV at 500 K, which is the mean excess of six such tops' own vibrations on oxides."}, "known_errors": ["This method's transition states missed our check against measurements: r²SCAN+rVV10 put 18 of 19, mostly of small molecules on silicon and metals, lower against the gas than experiments do, and was off by 0.38 eV on average (76% of their mean size, or 3.7 decades in a rate at 250 °C), and rev-vdW-DF2 by 0.30 eV (59%). A second check judged r²SCAN+rVV10's mean errors by pass marks that we fixed beforehand. Its measurements are mostly of small molecules, and its desorptions mostly of weakly bound ones, near 200 K. The 55 free-energy barriers to desorption from metals were 22% off, mostly too high, which passes, but is no better than guessing one value for all (rev-vdW-DF2 was 30% off, mostly too low, and misses). Without Au and Ag r²SCAN+rVV10's error is 32%, which would miss. The 31 on bare oxides and graphite were 18% off, which passes (rev-vdW-DF2 was 29% off, and misses). The 20 prefactors of desorption were 1.5 decades off, mostly too high, which only just passes, but is no better than guessing one value for all. The 16 free-energy barriers to a first reaction on metals were 26% off, mostly too low, which misses (rev-vdW-DF2 was 26% off, mostly too low, and misses). The 14 free-energy barriers to a layer's decomposition on metals were 51% off, mostly too high, which misses, and is no better than guessing one value for all (rev-vdW-DF2 was 50% off, and misses). The worst was four times too high, in a perfect layer that left its fragments no free site, and 3 more layers gave no value. The 10 chances that a precursor reacts at a collision were 4.2 decades off, too high in 8, which misses, and is no better than guessing one value for all (rev-vdW-DF2 was 4.0 decades off, too high in 8, and misses). About half of those references are our estimates from the dose that saturates a face, whereas the calculation is for its best site. The 12 chances that H₂ or CH₄ reacts at a collision with a metal were 1.6 decades off, too high in 12, which passes (rev-vdW-DF2 was 1.0 decades off, too high in 10, and passes). The 43 full layers' densities were 27% off, which misses. On metals the outcome was right for 42 of 43 molecules that react on heating, and 18 of 27 that leave whole, which misses. Another 5 of its slowest cases hadn't ended. No rate was checked for a precursor of Mo, Ru or Hf, on a native oxide, or for any precursor on a layer.", "The layer is one packing in a small periodic cell, on an ideal slab, and a missing molecule repeats in every cell. A real layer has a range of gaps, and boundaries and dirt, and can spread aside to make room. A co-reactant can also change it, as by hydrolysing a silane's remaining ligands. So these numbers don't say whether a real film grows. No barrier in a layer has been checked against a measurement.", "Forty cases on layers were searched again, from another seed and with twice the effort. In r²SCAN+rVV10, 76 bound states moved by 0.06 eV on average (5% of the binding), and three were lower by 0.2 to 0.9 eV. 126 reactions' tops moved by 0.15 eV (13% of their mean distance from the gas's level): 12 were lower by 0.2 to 1.3 eV, and 14 higher by 0.2 to 1.0. So the fastest rate at 250 °C moved over a hundredfold on 17 of 75 faces. Both searches share their potentials and their rules for sites, and can miss the same path.", "Outside the rates, energies are electronic ones, extrapolated to no smearing, with no zero-point, thermal or entropy terms and no spin–orbit coupling. They hold for this slab and coverage, and the slab's size wasn't varied for this case.", "These are calculated steps on ideal slabs, and no forecast of whether or where a film grows, even where the methods agree. A rule that we built on such steps called 22 of 50 published cases of selective deposition rightly (44%), where always saying “no selectivity” gets 25."], "on_the_full_layer": {"the_layer_alone": {"room_above_the_roomiest_site_Å": 2.9, "work_function_eV": 3.18, "dipole_e_Å": 1.42}, "binding": {"value": {"quantity": "adsorption energy of the whole precursor, which is negative where it binds", "eV": {"r²SCAN+rVV10": -1.42, "optB88-vdW": -1.22, "rev-vdW-DF2": -0.99}, "agreement": "The slab's 3 methods with dispersion agree on the sign, and span 0.43 eV, or 30% of r²SCAN+rVV10's value."}, "held_by": "bonding of its O to the face's Mo", "shortest_distances_Å": {"its O to the face's Mo": 2.03}, "height_of_its_Mo_above_the_undisturbed_layer's_highest_heavy_atom_Å": 0.6, "bader_charge_of_the_bound_molecule_e": -0.89}, "reactions": [{"sort": "scission of its Mo–Cl bond", "equation": "MoO₂Cl₂ → MoO₂Cl* + Cl*"}], "not_searched": ["No further reaction was searched, since in the learned potential the precursor reacts freely with the face itself."], "rates": {"celsius": [250, 400, 550], "gas_pressure_Pa": 10, "log10_collisions_with_a_site_per_second": [4.2, 4.2, 4.1], "the_whole_molecule": {"vibrations": "estimated", "entropy_of_adsorption_J_per_mol_K_at_400_C_and_1_bar": -196, "desorption": {"log10_prefactor_per_second_at_400_C": 18.2, "arrhenius_activation_energy_eV_at_400_C": {"r²SCAN+rVV10": 1.31, "rev-vdW-DF2": 0.88, "optB88-vdW": 1.1}, "log10_rate_constant_per_second": {"r²SCAN+rVV10": [5.5, 8.4, 10.1], "rev-vdW-DF2": [9.6, 11.6, 12.8], "optB88-vdW": [7.5, 9.9, 11.4], "spread": [4.1, 3.2, 2.7]}}, "log10_share_of_sites_taken_if_it_did_not_react": {"r²SCAN+rVV10": [-1.3, -4.2, -6.0], "rev-vdW-DF2": [-5.4, -7.4, -8.6], "optB88-vdW": [-3.3, -5.7, -7.3], "spread": [4.1, 3.2, 2.6]}}, "reactions": [{"equation": "MoO₂Cl₂ → MoO₂Cl* + Cl*"}]}}, "on_the_layer_with_one_molecule_missing": {"the_layer_alone": {"room_above_the_roomiest_site_Å": 4.6, "work_function_eV": 3.75, "dipole_e_Å": 0.96}, "binding": {"value": {"quantity": "adsorption energy of the whole precursor, which is negative where it binds", "eV": {"r²SCAN+rVV10": -4.85, "optB88-vdW": -4.31, "rev-vdW-DF2": -4.34}, "agreement": "The slab's 3 methods with dispersion agree on the sign, and span 0.54 eV, or 11% of r²SCAN+rVV10's value."}, "held_by": "bonding of its Mo to the face's Mo, bonding of its O to the face's Mo and bonding of its Cl to the face's Mo", "shortest_distances_Å": {"its O to the face's Mo": 2.1, "its Mo to the face's Mo": 2.69}, "height_of_its_Mo_above_the_undisturbed_layer's_highest_heavy_atom_Å": -1.2, "bader_charge_of_the_bound_molecule_e": -1.91}, "reactions": [{"sort": "scission of its Mo–Cl bond", "equation": "MoO₂Cl₂ → MoO₂Cl* + Cl*", "outcome": "No barrier to the change of bonds was calculated, since in the learned potential this path's top lay over 0.4 eV under the gas, and the precursor didn't stay whole at its start.", "values": [{"quantity": "reaction energy with all the products on the surface, from the layer and the gas apart", "eV": {"r²SCAN+rVV10": -5.83, "optB88-vdW": -5.23, "rev-vdW-DF2": -5.26}, "agreement": "The slab's 3 methods with dispersion agree on the sign, and span 0.60 eV, or 10% of r²SCAN+rVV10's value."}], "states": [{"state": "the products on the surface", "energy_eV": -5.83, "lengths_Å": {"Mo117–Cl120": 5.02, "Cl120–Mo88": 4.03}, "height_of_its_Mo_above_the_undisturbed_layer's_highest_heavy_atom_Å": -1.5, "bonded_neighbours_Å": {"Mo88": "11 Mo at 2.48 to 3.19", "Mo117": "O119 2.12, O118 2.12, Cl121 2.29, Mo88 2.48, Mo86 2.61, Mo68 2.85, Mo85 2.86", "Cl120": "Mo84 2.52, Mo79 2.57, Mo83 2.59"}, "bader_charges_e": {"Mo88": 0.11, "Mo117": 0.91, "Cl120": -0.66}, "work_function_eV": 3.85, "dipole_e_Å": 0.85}], "positions_Å": {"the products on the surface": "Mo68 10.30 -0.55 12.73; Mo79 11.13 4.85 12.65; Mo81 15.57 0.60 12.67; Mo83 8.76 7.04 12.63; Mo84 8.37 4.26 12.62; Mo85 13.34 2.70 12.73; Mo86 13.03 -0.07 12.46; Mo87 12.51 -2.67 12.70; Mo88 10.71 2.13 12.62; Mo117 11.86 1.02 14.52; O118 13.92 1.09 13.99; O119 11.94 -1.03 14.00; Cl120 9.50 5.45 14.53; Cl121 10.76 1.75 16.40"}}, {"sort": "the reaction of a pose as DFT relaxed it", "equation": "MoO₂Cl₂ → its products* (Mo–Cl parted)", "outcome": "A pose that the learned potential had reached from the gas, with springs keeping the precursor whole, reacted as DFT relaxed it. No barrier before that pose was searched for.", "values": [{"quantity": "reaction energy with all the products on the surface, from the layer and the gas apart", "eV": {"r²SCAN+rVV10": -5.35, "optB88-vdW": -4.91, "rev-vdW-DF2": -4.87}, "agreement": "The slab's 3 methods with dispersion agree on the sign, and span 0.48 eV, or 9% of r²SCAN+rVV10's value."}], "states": [{"state": "the products on the surface", "energy_eV": -5.35, "height_of_its_Mo_above_the_undisturbed_layer's_highest_heavy_atom_Å": -1.6, "bonded_neighbours_Å": {"Mo117": "O119 1.99, O118 2.15, Mo86 2.27, Mo81 2.64, Mo85 3.04, Mo82 3.31, Cl121 2.49, Cl120 2.59"}, "bader_charges_e": {"Mo117": 1.11}, "work_function_eV": 3.88, "dipole_e_Å": 0.82}]}], "not_searched": ["No further reaction was searched, since in the learned potential the precursor reacts freely with the face itself."], "note_on_the_rates": "The bound precursor hardly leaves at these temperatures, so its metal is taken up however slowly it then reacts.", "rates": {"celsius": [250, 400, 550], "gas_pressure_Pa": 10, "log10_collisions_with_a_site_per_second": [4.2, 4.2, 4.1], "the_whole_molecule": {"vibrations": "estimated", "entropy_of_adsorption_J_per_mol_K_at_400_C_and_1_bar": -196, "desorption": {"log10_prefactor_per_second_at_400_C": 18.2, "arrhenius_activation_energy_eV_at_400_C": {"r²SCAN+rVV10": 4.74, "rev-vdW-DF2": 4.22, "optB88-vdW": 4.2}, "log10_rate_constant_per_second": {"r²SCAN+rVV10": [-27.5, -17.3, -10.9], "rev-vdW-DF2": [-22.6, -13.4, -7.7], "optB88-vdW": [-22.3, -13.3, -7.6], "spread": [5.2, 4.0, 3.3]}}, "log10_share_of_sites_taken_if_it_did_not_react": {"r²SCAN+rVV10": [0.0, 0.0, 0.0], "rev-vdW-DF2": [0.0, 0.0, 0.0], "optB88-vdW": [0.0, 0.0, 0.0], "spread": [0.0, 0.0, 0.0]}}, "reactions": [{"equation": "MoO₂Cl₂ → MoO₂Cl* + Cl*", "note": "No barrier was found on the path to its product, so its rate is an upper limit.", "vibrations": "from the clean face and estimated", "log10_chance_that_a_colliding_molecule_reacts_before_it_leaves": {"r²SCAN+rVV10": [0.0, 0.0, 0.0], "rev-vdW-DF2": [0.0, 0.0, 0.0], "optB88-vdW": [0.0, 0.0, 0.0], "spread": [0.0, 0.0, 0.0]}, "log10_rate_per_site_per_second_if_it_were_the_only_reaction": {"r²SCAN+rVV10": [4.2, 4.2, 4.1], "rev-vdW-DF2": [4.2, 4.2, 4.1], "optB88-vdW": [4.2, 4.2, 4.1], "spread": [0.0, 0.0, 0.0]}}, {"equation": "MoO₂Cl₂ → its products* (Mo–Cl parted)", "note": "No barrier was found on the path to its product, so its rate is an upper limit.", "vibrations": "estimated", "log10_rate_per_site_per_second_if_it_were_the_only_reaction": {"r²SCAN+rVV10": [4.2, 4.2, 4.1], "rev-vdW-DF2": [4.2, 4.2, 4.1], "optB88-vdW": [4.2, 4.2, 4.1], "spread": [0.0, 0.0, 0.0]}}]}}, "run_times": ["annealing of the layer with the learned potential PET-MAD and D3(BJ), 2 runs (116 to 144 atoms): 234 to 483 s each on 16 vCPUs (AMD EPYC, Intel Xeon).", "search for the precursor's poses on the layer with the learned potential PET-MAD and D3(BJ), 2 runs (121 to 149 atoms): 923 to 947 s each on 16 vCPUs (AMD EPYC).", "search for the precursor's reaction in the layer with the learned potential PET-MAD and D3(BJ), 2 runs (121 to 149 atoms): 1,686 to 4,597 s each on 16 vCPUs (AMD EPYC).", "r²SCAN+rVV10 relaxation of a molecule in the DFT code, with the learned potential PET-MAD choosing the steps (5 atoms): 22 s on 8 vCPUs (AMD EPYC).", "r²SCAN+rVV10 single point of a molecule in the DFT code, with a search for lower electronic states (5 atoms): 33 s on 8 vCPUs (AMD EPYC).", "r²SCAN+rVV10 relaxation, with the learned potential PET-MAD choosing the steps, 9 runs (116 to 149 atoms): 61 to 888 s each on 16 vCPUs (AMD EPYC, Intel Xeon).", "anneals by molecular dynamics, and relaxations with a learned potential, and not DFT, 2 runs (121 to 149 atoms): 180 to 182 s each on one shared H100.", "r²SCAN+rVV10 single point, with a search for lower electronic states, 8 runs (116 to 149 atoms): 1,016 to 3,311 s each on 16 vCPUs (AMD EPYC, Intel Xeon).", "r²SCAN+rVV10 relaxation, with the learned potential PET-MAD choosing the steps (149 atoms): 1,435 s on 32 vCPUs (Intel Xeon).", "r²SCAN+rVV10 single point, with a search for lower electronic states, 2 runs (149 atoms): 699 to 731 s each on 32 vCPUs (Intel Xeon).", "r²SCAN+rVV10 held relaxation, with the learned potential PET-MAD choosing the steps (149 atoms): 253 s on 16 vCPUs (AMD EPYC).", "r²SCAN+rVV10 held relaxation, with the learned potential PET-MAD choosing the steps (149 atoms): 1,743 s on 32 vCPUs (Intel Xeon).", "rev-vdW-DF2 single point, with a search for lower electronic states, 6 runs (116 to 149 atoms): 448 to 1,513 s each on 16 vCPUs (AMD EPYC, Intel Xeon).", "optB88-vdW single point, with a search for lower electronic states, 6 runs (116 to 149 atoms): 526 to 1,017 s each on 16 vCPUs (AMD EPYC, Intel Xeon).", "rev-vdW-DF2 single point of a molecule in the DFT code, with a search for lower electronic states (5 atoms): 16 s on 8 vCPUs (AMD EPYC).", "optB88-vdW single point of a molecule in the DFT code, with a search for lower electronic states (5 atoms): 15 s on 8 vCPUs (AMD EPYC).", "rev-vdW-DF2 single point, with a search for lower electronic states, 2 runs (149 atoms): 368 to 464 s each on 32 vCPUs (AMD EPYC).", "optB88-vdW single point, with a search for lower electronic states, 2 runs (149 atoms): 594 to 1,065 s each on 32 vCPUs (Intel Xeon)."]}